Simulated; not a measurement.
{"formula": "NaSrLaF6", "space_group": "P3", "property": "relaxed structure and formation energy", "method": {"name": "r²SCAN", "program": "dft", "known_error": "On oxides and halides in our tests, it missed measured formation enthalpies by 0.07 eV per atom and volumes by 1% on average. Its competing phases and elements may have used any of our builds. Put on one zero, their energies agreed within 0.13 meV per atom in nine of ten, but about one magnetic run in fifty ended in another state."}, "notes": ["A learned potential took the relaxation's first steps, and DFT finished it. No distortion of lower symmetry was looked for, except any that an order of spins or orbitals brings, so the crystal may be unstable against one.", "The hull is built from a list of measured and predicted phases of these elements, in the same method. Most of those were relaxed by a learned potential and then loosely by DFT, which in a few left the potential's cell as it was.", "A label such as F1 counts that element's sites, in the structure's order.", "Our list of phases has no other structure of this formula, so none was compared.", "The gap of a halide in r²SCAN is typically 25 to 35% too narrow, by our tests."], "values": {"formation_energy_eV_per_atom": -4.087, "energy_above_hull_meV_per_atom": 0, "cohesive_energy_eV_per_atom": 5.43, "band_gap_eV": 7.39, "gap_is_direct": false, "least_direct_gap_eV": 7.46, "density_g_per_cm3": 4.75, "volume_Å3_per_atom": 14.12, "magnetic_order": "none", "dimensions_of_bonding": 3, "is_polar": true, "nearest_neighbours_Å": {"Na–F": 2.35, "La–F": 2.41, "Sr–F": 2.49}, "neighbours": {"Na": "6 F (3 at 2.35 and 3 at 2.37 Å)", "Sr": "9 F (3 at 2.49, 3 at 2.56 and 3 at 2.57 Å) [SrF₉ tricapped trigonal prism]", "La": "9 F (3 at 2.41, 3 at 2.50 and 3 at 2.51 Å) [LaF₉ tricapped trigonal prism]", "F1": "1 Na at 2.37 Å, 1 La at 2.41 Å and 2 Sr at 2.56 and 2.57 Å", "F2": "1 Na at 2.35 Å, 1 Sr at 2.49 Å and 2 La at 2.50 and 2.51 Å"}, "shortest_distances_of_other_pairs_Å": {"Na–Sr": 3.69, "Na–La": 3.73, "Na–Na": 3.84, "Sr–Sr": 3.84, "La–La": 3.84}, "lowest_mixture_of_other_formulas": [{"formula": "LaF3", "space_group": "P-3c1", "share_of_atoms": 0.444, "formation_energy_eV_per_atom": -4.508, "structure_is_from": "the Materials Project"}, {"formula": "SrF2", "space_group": "Fm-3m", "share_of_atoms": 0.333, "formation_energy_eV_per_atom": -4.24, "structure_is_from": "the Materials Project"}, {"formula": "NaF", "space_group": "Fm-3m", "share_of_atoms": 0.222, "formation_energy_eV_per_atom": -2.951, "structure_is_from": "the Materials Project"}], "energy_above_that_mixture_meV_per_atom": -14}, "structure": {"cell": {"a": 6.182, "c": 3.841}, "sites": [["Na", "1a", 0, 0, 0], ["Sr", "1b", "1/3", "2/3", 0.2389], ["La", "1c", "2/3", "1/3", 0.7218], ["F", "3d", 0.0763, 0.6983, 0.737], ["F", "3d", 0.3909, 0.0945, 0.2232]], "relaxed_in": "r²SCAN", "before_relaxation": {"source": "a calculated one, made by putting other elements into a structure from the Materials Project or the Crystallography Open Database and relaxing it with the learned potential PET-OMat", "space_group": "P3", "cell": {"a": 6.276, "c": 3.863}, "sites": [["Na", "1a", 0, 0, 0], ["Sr", "1b", "1/3", "2/3", 0.24], ["La", "1c", "2/3", "1/3", 0.7214], ["F", "3d", 0.0719, 0.6928, 0.7367], ["F", "3d", 0.3928, 0.0944, 0.2241]]}}, "notes_on_the_results": {"notes": ["Through its 6 F, Na shares edges with 3 Sr and 3 La, and corners with 3 Sr and 3 La. Through its 9 F, Sr shares faces with 2 Sr, edges with 3 Na and 6 La, and corners with 3 Na. Through its 9 F, La shares faces with 2 La, edges with 3 Na and 6 Sr, and corners with 3 Na.", "The formation energy is relative to bcc Na, fcc Sr (ferromagnetic in r²SCAN, unlike the real metal; the moments lower that metal by about 8 meV per Sr atom), double hcp La and F₂ molecules.", "The relaxed crystal is itself among the listed phases, one built by analogy with a form of NaCaLaF₆.", "No moments survive from a start with parallel spins.", "The band gap is indirect, from Γ to A. The least direct gap lies at Γ."]}, "run_times": {"relaxation_and_ground_state": ["r²SCAN single point, 2 runs (9 atoms): 11 s (72 k-points, spin-polarised) and 21 s (288 k-points) on 4 vCPUs (Intel Xeon).", "r²SCAN relaxation (9 atoms, 72 k-points, 4 steps): 6 s on 4 vCPUs (AMD EPYC 9R45).", "r²SCAN single point with band energies, 2 runs (9 atoms, 72 k-points): 9 s (bands at 38 k-points) and 14 s (bands at 121 k-points) on 4 vCPUs.", "Together these used 4.1 vCPU-minutes."]}}